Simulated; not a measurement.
{"formula": "LiRuCl2F4", "space_group": "P-42_1m", "property": "magnetocrystalline anisotropy and orbital moments", "method": {"name": "r²SCAN with spin–orbit coupling, in the projected form, by second variation", "program": "dft", "known_error": "On insulators with first-row d³ or high-spin d⁵ ions in our tests, it missed the measured anisotropy by up to 0.35 meV per magnetic atom. On eight of those in the DFT code, second variation missed by up to 0.13 meV, which was half of that crystal's measured value, and gave the wrong sign for one with a tiny anisotropy. r²SCAN has no unique form for spins that can tilt. On 60 random magnets with small cells, in the DFT code but with older PAW data and coarser k-meshes, the spin–orbit part in its multicollinear form, which we trust less, differed from the projected form's by a median of 21%, and had the other sign for 6. In the projected form, second variation came within 10% of self-consistent runs for 56 of the 58 of those that had both."}, "notes": ["With 4d and 5d ions we have set three insulators against measurements, whose sizes are uncertain by a factor of two or three. For SrRu₂O₆ and NaOsO₃ r²SCAN gave the measured easy axis, but a smaller size, by up to about five times, or fifteen with canting left out. For (NH₄)₂ReF₆, with rubidium standing in for its ammonium, it gave about twice the size that a powder's susceptibility suggests, and the other sign.", "The anisotropy is for 0 K, and includes the dipolar energy. We haven't tested the orbital moments against measurements.", "An element's sites are numbered as they come in the structure.", "The remaining notes are on the crystal's structure and ground state.", "Without a U, the gap in r²SCAN+rVV10 of a compound with moments on an open d shell can be several times too narrow.", "r²SCAN+rVV10 can choose the wrong magnetic order, or give one to a crystal that really has none."], "caution": "The crystal's structure or ground state is in some doubt; see the notes after the results.", "values": {"anisotropy_constant_MJ_per_m3": -0.2, "anisotropy_energy_meV_per_magnetic_atom": -0.15, "easy_plane_at_right_angles_to": "c", "direction_is_clear_of_the_known_error": false, "orbital_moments_μB": {"spins along c": {"Ru": -0.012, "Cl": 0.007, "F1": 0.002, "F2": 0.006}, "spins along [1 −1 0]": {"Ru": -0.006, "Cl": 0.01, "F1": 0.003, "F2": 0.003}}}, "structure": {"cell": {"a": 4.833, "c": 10.116}, "sites": [["Li", "2c", 0, 0.5, 0.0811], ["Ru", "2c", 0, 0.5, 0.7795], ["Cl", "4e", 0.2315, 0.7315, 0.6272], ["F", "4e", 0.1896, 0.6896, 0.9234], ["F", "4e", 0.225, 0.725, 0.2051]], "relaxed_in": "r²SCAN+rVV10", "starting_structure": "a calculated one, made by putting other elements into a structure from the Materials Project or the Crystallography Open Database and relaxing it with the learned potential PET-OMat"}, "ground_state": {"method": "r²SCAN+rVV10", "program": "dft", "energy_above_hull_meV_per_atom": 1, "magnetic_order": "antiferromagnetic"}, "notes_on_the_results": {"notes": ["In the calculated order, spins are opposed in all of the Ru–Ru pairs at 4.83 Å and in half at 5.62 Å. The real crystal's pattern can be another.", "Spin–orbit coupling is added to the collinear state by second variation. In r²SCAN the spin moments within atomic spheres are Ru ±1.47, Cl ±0.16, F1 ±0.06, F2 ±0.10 μB. Without spin–orbit coupling, and on a rough k-mesh, the gap is about 1.3 eV.", "The spins come out lying in the plane at right angles to c. Along c they cost 0.150 meV per magnetic atom more, so K = −0.203 MJ/m³. In our tests on insulators semilocal functionals have missed by as much as this K, so which direction is easiest is in some doubt. The order has less symmetry than the crystal, and these directions are for one of its domains.", "In meV per magnetic atom, the energy along [1 −1 0] less that along c is made of −0.152 from spin–orbit coupling in second variation and +0.003 from the dipolar fields between the atoms (without a sample's shape). Half the change in each element's spin–orbit energy is Li +0.000, Ru −0.004, Cl −0.170, F +0.023. That splits what two elements cause together equally between them, and would add up to the first part if second order were exact.", "Orbital moments are means over a site's atoms, projected on orthogonalised (Löwdin) atomic orbitals, in second variation, and positive where parallel to the atom's spin.", "The dipolar part is summed over the spin density of the run without spin–orbit coupling. It leaves out each atom's field on itself, taking an atom to be all the points that lie nearest to it.", "In its projected form, r²SCAN sees the spin density only along the direction that is being tested, so a tilt of the spins away from that direction has no exchange field.", "The finest k-mesh has 192 points, with a smearing of 0.05 eV. The directions are compared by their free energies at that smearing. The PAW data and the cutoff, of 627 eV, are the defaults of the DFT code.", "The remaining notes are on the crystal's structure and ground state.", "The ground state leaves out spin–orbit coupling, which is strong on Ru, and can change or remove the moments, and with them the order and any gap."]}, "run_times": {"this_property": ["r²SCAN single point (32 atoms, 24 k-points, spin-polarised): 37 s on 8 vCPUs (Intel Xeon).", "NumPy and SciPy, dipolar sum over the spin density: 32 s on 8 vCPUs (Intel Xeon).", "r²SCAN single point with force-theorem magnetic anisotropy, continued from the converged state, 2 runs (32 atoms, 24 k-points, spin-polarised): 2.7 min and 9.0 min (192-point k-mesh for the non-self-consistent bands) on 8 vCPUs (Intel Xeon).", "Together these used 1.7 vCPU-hours."]}}